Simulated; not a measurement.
{"formula": "NiPt3", "space_group": "I4/mmm", "property": "plasma frequency and Fermi velocity", "method": {"name": "r²SCAN", "program": "The DFT code and BoltzTraP2 26.3.1", "known_error": "In our tests on 28 metals, its plasma frequencies missed the measured ones by 13% in the median and were mostly too high, most of all in the magnets Fe and FeSn, at 1.7 and 2.6 times the measured."}, "notes": ["BoltzTraP2 interpolated the bands from 5517 irreducible k-points. The sums over the Fermi surface are at 300 K, without spin–orbit coupling. The plasma frequency is Drude's, unscreened. All electrons are taken to have one mean free path λ, which isn't calculated. Correlations that make electrons heavier are left out.", "These are the figures of the magnetic order that is given, and can change much with that order.", "The remaining notes are on the crystal's structure and ground state.", "r²SCAN can give a metal moments that are too large, or that the real one lacks, and can choose the wrong order."], "structure": {"cell": {"a": 3.852, "c": 7.719}, "sites": [["Ni", "2a", 0, 0, 0], ["Pt", "2b", 0, 0, 0.5], ["Pt", "4d", 0, 0.5, 0.25]], "relaxed_in": "r²SCAN", "starting_structure": "a calculated one from the Alexandria database"}, "values": {"plasma_frequency_eV": 5.98, "rms_fermi_velocity_1e5_m_per_s": 4.11, "resistivity_times_mean_free_path_1e-16_ohm_m2": 6.57, "lowest_plasma_frequency_eV": 5.6, "highest_plasma_frequency_eV": 6.15, "resistivity_times_mean_free_path_along_best_axis_1e-16_ohm_m2": 6.12, "resistivity_times_mean_free_path_along_worst_axis_1e-16_ohm_m2": 7.7, "spin_polarisation_of_current_percent": -10}, "ground_state": {"method": "r²SCAN", "program": "dft", "energy_above_hull_meV_per_atom": 40, "magnetic_order": "ferromagnetic"}, "notes_on_the_results": {"notes": ["The plasma frequency is 6.15 eV in the ab plane and 5.60 along c, with a root mean square of 5.98.", "The resistivity times λ is 6.12 × 10⁻¹⁶ Ω m² in the ab plane and 7.70 along c, with a harmonic mean of 6.57.", "The mean plasma frequency is 4.02 eV for the majority spin and 4.42 eV for the minority spin, which add in squares. In these sums the two spins have 0.31 and 0.84 states per eV and atom, with root-mean-square velocities of 5.32 and 3.56 × 10⁵ m/s. With one relaxation time, the current's spin polarisation is 10%, in favour of the minority spin.", "The remaining notes are on the crystal's structure and ground state.", "Another structure of this formula, one built by analogy with a form of CoPt₃, in space group R-3m, lies 36 meV per atom below the crystal."]}, "run_times": {"this_property": ["r²SCAN single point with band energies, 17 runs (4 atoms, 3,456 k-points, spin-polarised): from 7 s (bands at 163 k-points) to 19 s (bands at 851 k-points) on 16 vCPUs (AMD EPYC), summing to 3.7 min.", "BoltzTraP2, band interpolation and Boltzmann transport, 4 runs (4 atoms, 12 bands): from 25 s (163 irreducible k-points) to 54 s (2,041 irreducible k-points) on 4 vCPUs (Intel Xeon), summing to 2.3 min.", "BoltzTraP2, band interpolation and Boltzmann transport (4 atoms, 12 bands, 5,517 irreducible k-points): 2.6 min on 32 vCPUs (AMD EPYC).", "Together these used 2.5 vCPU-hours."]}}